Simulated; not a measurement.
{"defect": "La in place of Al", "place": "8.5 Å from the electrode's outer plane at interface 1, in the amorphous Al₂O₃", "stack": "amorphous Al₂O₃ between Mo(110) electrodes", "series": ["La in place of the oxide's cation, in a stack of amorphous Al₂O₃ between Mo(110) electrodes, by its depth", "Impurities in place of the oxide's cation in the middle of the oxide, in a stack of amorphous Al₂O₃ between Mo(110) electrodes, by the element", "La in place of the oxide's cation in the middle of the oxide, for amorphous Al₂O₃ between electrodes, by the electrode"], "model": "The clean cell has 245 atoms and an area of 112 Å², with sides of 10.3 and 10.9 Å. It repeats the electrode and the oxide with no vacuum, so it's a shorted capacitor with two interfaces, whose outer planes of metal are 18.4 Å apart. The electrode is 5 atomic planes of bcc Mo(110). It has r²SCAN's lattice. The oxide has its exact formula, with no further oxygen for the electrode. So thin a glass lies partly in layers along the electrodes. The learned potential PET-MAD melted the oxide and cooled it over 19 ps to its bulk's density, with springs that kept the electrode whole and the layers from mixing. r²SCAN took the lowest of 3 such stacks, moved oxygen between its faces and its middle to let out a frozen charge, tried 56 local disturbances on it (none of the last round lowered it by over 0.06 eV), and relaxed its atoms and period. It is one model, and a real interface has many structures. A barrier comes from a straight line through the oxide's inner potentials, extended towards the metal, though in a glass they can bend. ", "method": "Plane-wave PAW DFT, with waves that fade out about a cutoff of 510 eV and end at 561, a shifted 2×2×1 k-mesh and 0.2 eV of Gaussian smearing, extrapolated to none. The meta-GGA r²SCAN and the screened hybrid HSE06 each relaxed all the atoms, and the meta-GGA LAK is a single point on r²SCAN's structures. Each functional's last run had a search for lower electronic states, and a free spin unless a note says otherwise. A hybrid gives the oxide the widest gap of these, and is the least suited to the metal. The learned potential PET-MAD relaxed 13 starts at this site. r²SCAN relaxed 4 of the resulting forms, and then the lowest with its ions moved as for a higher and a lower charge. HSE06 began from r²SCAN's lowest, from any near rival of another charge, and with those moves if a level lay near the Fermi level. Before r²SCAN's lowest form was chosen, another learned potential relaxed 64 distortions of the best so far, which gave no new form to try. The lattice is the clean stack's. Every formation energy includes r²SCAN's step to a 4×4×1 mesh, which is +0.01 eV. The oxide's band edges are its bulk's in the same functional, lined up by the potential at its inner atoms. A glass's lie in the tails of its bands. The cell is neutral, so any charge on the defect comes from the electrodes, whose Fermi level sets it. Every value is for this cell's 8.9 × 10¹³ defects per cm², with no correction to a lone defect. Inside the oxide that density favours smaller charges, lowers a positive defect's levels and raises a negative one's. No value has vibrations or temperature.", "known_errors": "Against 10 measured barriers for electrons, in stacks with stoichiometric interfaces, HSE06 was 1.34 eV off on average (42% of their size), mostly too low. That failed our check, as it did no better between like cases than predicting no change. Against 8 measured barriers for electrons, in stacks with oxidised interfaces, HSE06 was 0.80 eV off on average (25% of their size), mostly too low. That failed our check, as it did no better between like cases than predicting no change. A defect's shift of the barrier had the measured sign in 9 of 9 cases in HSE06, as a median over sites, though 7 of those medians were under 0.1 eV. No formation energy or size of a shift was checked. Where this model's barriers differ from a real gate's, a defect inside the oxide can take another charge there, and its energy differs by about its charge times that. In r²SCAN, doubling the cell's area (at one k-point) lowered the formation energies of charged defects inside the oxide by 0.07 to 0.21 eV in HfO₂ (four cases, averaging 3.5% of their mean size) and by 0.4 to 0.5 eV in SiO₂ (three, 23%). It moved two in amorphous Al₂O₃ by −0.1 and +0.7 eV, the second of which had rebuilt the small cell's glass, and two at an interface by up to 0.06 eV. A harder search, from other random starts, agreed within 0.02 eV in 22 of 23 sampled cases, and lowered one O vacancy in a glass by 1.4 eV (23%). Both used only PET-MAD. Further starts from another learned potential lowered 5 of 50 cases by over 0.1 eV, by a median of 0.4 eV (19%) and up to 4.8, and the method says whether this case had those. No search annealed, so a lower form can still be missed, above all in a glass.", "notes": ["In HSE06 and r²SCAN the bonding also changed over 5 Å from the defect (O126–Al136, Mo80–Al136, O93–Al129 and O126–Al228), which is particular to this model, and the bands' shifts include that dipole.", "In LAK the program warned that some Bader basins are unstable, as they can be in a metal, so those atoms' charges are less sure.", "So the bands' shifts may include about that much of the stack's own rearrangement."], "conventions": "A formation energy exchanges atoms with double hcp La and fcc Al. A solid element has its r²SCAN structure and no spin, and a hybrid's energy for a metal is a doubtful zero. Edges and peaks count from the Fermi level, and the near atoms' places from the defect, with z rising through the oxide from interface 1 to 2. The barrier runs from the Fermi level to the oxide's conduction edge, and HSE06's is for its own relaxed stack. The bands' shift fades towards a far electrode because the two are shorted. A peak is one in the density of Kohn–Sham states on the oxide's atoms near the defect, between −5 and +2.8 eV, and isn't a charge transition level. An orbital of both spins that lay wholly on those atoms would count as two states. The defect's charge state counts from the clean site, and is inferred from the count of electrons, the spin and the electrode's gain of Bader electrons, where those agree. Other charge states are given if they were found within 0.7 eV in r²SCAN, or 0.35 in HSE06. The electrode's gain is a tenth to four fifths of the charge, since the oxide's polarisation offsets part of it, and its outer layer can take part.", "the_site_in_the_clean_stack_in_r²SCAN": [{"atom": "Al225", "bonds_angstrom": ["O 1.74", "O 1.79", "O 1.82", "O 1.83"], "bader_charge": 2.58}], "formation_energy_eV": {"HSE06": -1.43, "LAK": -1.57, "r²SCAN": -1.53}, "inferred_charge_state": {"HSE06": "0", "LAK": "not clear", "r²SCAN": "not clear"}, "electron_barrier_of_the_clean_interface_eV": {"HSE06": 1.84, "LAK": 1.63, "r²SCAN": 1.53}, "agreement_of_the_functionals": {"formation_energy": "the same sign in all, with a spread of 0.14 eV, or 9% of its mean size"}, "relaxed_structure": {"HSE06": {"bonds_angstrom": {"La246": {"O184": 2.24, "O113": 2.32, "O242": 2.35, "O158": 2.46, "O146": 2.73, "O221": 2.86}}, "new_bonds_between_host_atoms_angstrom": {"O89–Al168": 1.93, "O93–Al177": 1.96, "O113–Al186": 1.95, "Al116–O178": 1.87, "O126–Al136": 2.0, "Al174–O242": 2.06}, "broken_bonds_angstrom": {"Mo80–Al136": 3.41, "Al81–O178": 2.89, "O89–Al144": 2.76, "O93–Al129": 2.74, "O126–Al228": 2.64}, "largest_move_of_a_host_atom_angstrom": {"within 5 Å": 0.8, "beyond": 0.54}, "near_atoms_angstrom": {"La246": [0.0, 0.0, 0.0], "O184": [0.05, 0.17, 2.24], "O113": [-0.87, -2.15, 0.0], "O242": [0.17, 2.1, -1.05], "O158": [-2.11, 1.27, 0.16], "O146": [2.3, 1.45, 0.24], "O221": [-0.52, 0.44, -2.78], "Al92": [-1.55, 2.58, -1.18], "O179": [2.95, -1.31, -0.56], "Al177": [1.87, 2.73, -0.93], "O87": [0.87, 2.76, 1.96], "O198": [1.83, -2.31, 1.93], "Al173": [2.23, 1.61, 2.2], "Al144": [-0.75, -3.18, -1.41], "O150": [0.02, -2.25, -2.79], "Al159": [-1.08, -0.75, 3.34], "Al167": [3.6, 0.25, 0.05]}}, "r²SCAN": {"bonds_angstrom": {"La246": {"O184": 2.25, "O113": 2.32, "O242": 2.37, "O158": 2.53, "O146": 2.73, "O221": 2.86}}, "new_bonds_between_host_atoms_angstrom": {"O89–Al168": 1.93, "O93–Al177": 1.96, "O113–Al186": 1.94, "Al116–O178": 1.87, "O126–Al136": 2.0, "Al174–O242": 2.07}, "broken_bonds_angstrom": {"Mo80–Al136": 3.41, "Al81–O178": 2.89, "O89–Al144": 2.73, "O93–Al129": 2.75, "O126–Al228": 2.63, "Al135–O198": 2.57}, "largest_move_of_a_host_atom_angstrom": {"within 5 Å": 0.77, "beyond": 0.54}}}, "electrons": {"HSE06": {"oxide_edges_nearest_the_defect_in_the_clean_stack_eV": {"valence": -3.64, "conduction": 1.8}, "those_edges_as_the_layer_of_defects_shifts_them_eV": {"valence": -3.89, "conduction": 1.54}, "peaks_that_it_adds_in_that_gap": "none found", "bader_electrons_gained_by_the_electrode": 0.14, "bader_charges": {"La246": 2.26, "O184": -1.6, "O113": -1.63, "O242": -1.65, "O158": -1.66, "O146": -1.69, "O221": -1.69}, "their_changes_from_the_clean_stack": {"O184": 0.11, "O113": 0.06, "O242": 0.07, "O158": 0.06, "O146": 0.02, "O221": 0.01}, "spin_on_the_near_atoms_muB": 0.0, "shift_of_the_oxide's_bands_eV_by_distance_from_that_interface": {"4 Å": -0.22, "7 Å": -0.28, "10 Å": -0.07, "12 Å": 0.02, "15 Å": 0.03}}, "LAK": {"oxide_edges_nearest_the_defect_in_the_clean_stack_eV": {"valence": -2.93, "conduction": 1.55}, "those_edges_as_the_layer_of_defects_shifts_them_eV": {"valence": -3.18, "conduction": 1.3}, "peaks_that_it_adds_in_that_gap": "none found", "bader_electrons_gained_by_the_electrode": 0.23, "bader_charges": {"La246": 2.23, "O184": -1.6, "O113": -1.63, "O242": -1.65, "O158": -1.68, "O146": -1.7, "O221": -1.7}, "their_changes_from_the_clean_stack": {"O184": 0.12, "O113": 0.07, "O242": 0.08, "O158": 0.06, "O146": 0.02, "O221": 0.01}, "spin_on_the_near_atoms_muB": 0.0, "shift_of_the_oxide's_bands_eV_by_distance_from_that_interface": {"4 Å": -0.19, "7 Å": -0.24, "10 Å": -0.01, "12 Å": 0.07, "15 Å": 0.0}}, "r²SCAN": {"oxide_edges_nearest_the_defect_in_the_clean_stack_eV": {"valence": -2.91, "conduction": 1.47}, "those_edges_as_the_layer_of_defects_shifts_them_eV": {"valence": -3.15, "conduction": 1.23}, "peaks_that_it_adds_in_that_gap": "none found", "bader_electrons_gained_by_the_electrode": 0.16, "bader_charges": {"La246": 2.22, "O184": -1.6, "O113": -1.62, "O242": -1.65, "O158": -1.67, "O146": -1.7, "O221": -1.69}, "their_changes_from_the_clean_stack": {"O184": 0.13, "O113": 0.07, "O242": 0.08, "O158": 0.06, "O146": 0.02, "O221": 0.01}, "spin_on_the_near_atoms_muB": 0.0, "shift_of_the_oxide's_bands_eV_by_distance_from_that_interface": {"4 Å": -0.18, "7 Å": -0.23, "10 Å": -0.01, "12 Å": 0.07, "15 Å": 0.01}}}, "run_times": ["search of the defect's forms with the learned potential PET-MAD (245 atoms): 273 s on 16 vCPUs (AMD EPYC).", "relaxation with r²SCAN, 7 runs (245 atoms): 64 to 1,978 s each on 16 vCPUs (AMD EPYC, AMD EPYC 9755, Intel Xeon, Intel Xeon 6975P-C).", "single point with r²SCAN, 4 runs (245 atoms): 315 to 1,244 s each on 16 vCPUs (AMD EPYC, AMD EPYC 9755).", "relaxations with a learned potential, and not DFT (245 atoms): 11 s on one shared H100.", "relaxation with r²SCAN (245 atoms): 19 s on one H100.", "single point with HSE06, 2 runs (245 atoms): 130 to 140 s each on one H200.", "relaxation with HSE06 (245 atoms): 34 s on one H200.", "relaxation with HSE06, 2 runs (245 atoms): 43 to 54 s each on one H100.", "single point with HSE06 (245 atoms): 162 s on one H100.", "single point with LAK, 2 runs (245 atoms): 856 to 3,553 s each on 16 vCPUs (AMD EPYC, Intel Xeon)."]}